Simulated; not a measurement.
{"formula": "Ba4AlNbO8", "space_group": "Cmmm", "property": "band gap under pressure", "method": {"name": "r²SCAN, from cells of slightly less and more volume with the shape and atoms relaxed, at 0 K", "program": "dft", "known_error": "In our tests of r²SCAN on nine mostly stiff crystals without moments, the gap's dE/d ln V was on average 1.0 eV from the measured one and its dE/dP 7 meV per GPa, though a soft crystal's error per GPa can be many times that."}, "notes": ["The remaining notes are on the crystal's structure and ground state.", "In a wide-gap oxide of Ti, V, Nb, Ta, Mo or W, the gap in r²SCAN is typically 0 to 15% below the measured edge of absorption, by our tests."], "caution": "Some of these results are doubtful; see the notes after them.", "values": {"gap_slope_with_pressure_meV_per_GPa": null, "gap_slope_with_log_volume_eV": null, "least_direct_gap_slope_with_log_volume_eV": 0.07, "hydrostatic_bulk_modulus_GPa": 110}, "structure": {"cell": {"a": 5.666, "b": 13.356, "c": 5.657}, "sites": [["Ba", "4i", 0, 0.3518, 0], ["Ba", "4j", 0, 0.1442, 0.5], ["Al", "2a", 0, 0, 0], ["Nb", "2c", 0.5, 0, 0.5], ["O", "4i", 0, 0.1443, 0], ["O", "4j", 0, 0.349, 0.5], ["O", "8o", 0.2504, 0, 0.2502]], "relaxed_in": "r²SCAN", "starting_structure": "a calculated one, made by putting other elements into a structure from the Materials Project or the Crystallography Open Database and relaxing it with the learned potential PET-OMat"}, "ground_state": {"method": "r²SCAN", "program": "dft", "energy_above_hull_meV_per_atom": 20, "band_gap_eV": 3.12, "magnetic_order": "none"}, "notes_on_the_results": {"notes": ["With 2% less and more volume (steps of 0.02 in ln V), and the shape and atoms relaxed, the pressure changes by +2.34 and −2.07 GPa, which is a bulk modulus of 110 GPa. Each 1% of volume changes a by 0.32%, b by 0.35% and c by 0.33%.", "The r²SCAN gap changes by −15 meV when squeezed and by +5 meV when stretched. Those make no single slope, as the bottom of the conduction bands moves to another k-point when stretched. The squeezed side alone gives a dE/d ln V of 0.73 eV and the stretched side 0.26, and neither counts as a result.", "The least direct gap changes by −1 meV when squeezed and by +2 meV when stretched, so its dE/d ln V is 0.07 eV and its dE/dP is −0.6 meV per GPa.", "A slope of under 1 eV in the volume is within the method's error, so even its sign is unsure.", "The remaining notes are on the crystal's structure and ground state.", "The crystal lies 20 meV per atom above another structure of this formula, one built by analogy with a form of Sr₄AlNbO₈, in space group P2_1/c."]}, "run_times": {"this_property": ["r²SCAN relaxation in a fixed cell, 6 runs (14 atoms, 200 k-points): from 10 s (2 steps) to 18 s (4 steps) on 16 vCPUs (AMD EPYC), summing to 78 s.", "r²SCAN single point with band energies, 3 runs (14 atoms, 48 k-points): from 14 s (bands at 35 k-points) to 15 s (bands at 34 k-points) on 4 vCPUs (AMD EPYC), summing to 43 s.", "Together these used 24 vCPU-minutes."]}}